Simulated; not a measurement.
{"formula": "CsAuThTe3", "space_group": "Cmcm", "property": "spin–orbit splittings at the band edges", "method": {"name": "r²SCAN with spin–orbit coupling", "program": "dft", "known_error": "In our tests on 11 semiconductors with no atom heavier than tellurium, r²SCAN's split-off energies were typically 5% under the measured ones (in Carrier and Wei, arXiv:cond-mat/0403409), while its gaps are usually too narrow, and its spin splittings have had only one test against measurement (Sakano et al., arXiv:1205.3005)."}, "notes": ["The bands, and so the gap, were made self-consistent with spin–orbit coupling, with no atom moved.", "The crystal has an inversion, which with time reversal keeps every level twofold, so no band's spins are split.", "Coordinates of k are in the reciprocal axes of the conventional cell.", "The remaining notes are on the crystal's structure and ground state.", "The gap in r²SCAN+rVV10 is typically 20 to 30% too narrow, by our tests."], "caution": "Some of these results are doubtful; see the notes after them.", "structure": {"cell": {"a": 4.479, "b": 16.741, "c": 11.585}, "sites": [["Cs", "4c", 0, 0.2507, 0.25], ["Au", "4c", 0, 0.535, 0.25], ["Th", "4a", 0, 0, 0], ["Te", "4c", 0, 0.9324, 0.25], ["Te", "8f", 0, 0.3727, 0.5516]], "relaxed_in": "r²SCAN+rVV10", "starting_structure": "a calculated one from the Open Quantum Materials Database"}, "values": {"r²SCAN_gap_without_the_coupling_eV": 1.36, "r²SCAN_gap_with_the_coupling_eV": 1.27, "valence_top_at": "Γ", "conduction_bottom_at": "zone-boundary point k = (0, 1, 0)", "valence_spin_splitting_meV": 0, "valence_spin_splitting_coefficient_α_eV_Å": 0, "conduction_spin_splitting_meV": 0, "conduction_spin_splitting_coefficient_α_eV_Å": 0}, "ground_state": {"method": "r²SCAN+rVV10", "program": "dft", "energy_above_hull_meV_per_atom": 0, "magnetic_order": "none"}, "notes_on_the_results": {"notes": ["Without the coupling, the valence edge at Γ has three levels within 539 meV. With it, the second pair of levels there lies 379 meV lower than the first, and the third 731 meV lower. The closest fit to one threefold level has a split-off energy of 406 meV. That doesn't count as a value, since levels so far apart may be unrelated, and fit by chance.", "Without the coupling, the conduction edge isn't a threefold level that lies clear of the other bands, so it gets no split-off energy."]}, "run_times": {"this_property": ["r²SCAN single point, 2 runs (12 atoms): 15 s (24 k-points) and 38 s (120 k-points) on 4 vCPUs (Intel Xeon).", "r²SCAN single point with band energies (12 atoms, 24 k-points, bands at 48 k-points): 19 s on 16 vCPUs (Intel Xeon).", "r²SCAN single point with band energies (12 atoms, 24 k-points, bands at 8 k-points): 20 s on 4 vCPUs (Intel Xeon).", "r²SCAN+SOC single point with band energies (12 atoms, 24 k-points, with a search for the band edges over many further k-points): 43 s on 16 vCPUs (Intel Xeon).", "Together these used 21 vCPU-minutes."]}}